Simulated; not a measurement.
{"formula": "Ni3Ga4", "space_group": "Ia-3d", "property": "Bader charges", "method": {"name": "r²SCAN, with Bader's analysis of the density", "program": "our DFT code", "known_error": "In our tests on over 100 crystals, our DFT code's and VASP's mean charges of an element differed by 0.01 e in the median, and by about 0.3 e at most, in perchlorates, where our DFT code's match a calculation with all the electrons."}, "notes": ["A Bader charge is not an oxidation state: in a salt it's usually smaller, and in an alloy it also counts how the atoms share the space.", "Our own script averages the atoms' charges, and gives any maximum of the density on a bond between two like atoms of a non-metal or metalloid to those atoms.", "Electrons between the atoms, as in an electride, count as an atom's unless the density has a maximum there."], "values": {"mean_charges_e": {"Ni": -0.4, "Ga": 0.3}, "mean_basin_volumes_Å3": {"Ni": 12.4, "Ga": 13.5}}, "structure": {"cell": {"a": 11.339}, "sites": [["Ni", "48g", 0.125, 0.3675, 0.8825], ["Ga", "16a", 0, 0, 0], ["Ga", "48f", 0.0119, 0, 0.25]], "relaxed_in": "r²SCAN", "starting_structure": "a measured one from the Crystallography Open Database"}, "ground_state": {"method": "r²SCAN", "program": "our DFT code", "energy_above_hull_meV_per_atom": 13, "magnetic_order": "none"}, "run_times": {"this_property": ["Our DFT code, r²SCAN single point with Bader charges (56 atoms, 5×5×5 k-mesh): 83 s on 16 vCPUs (Intel Xeon)."]}}